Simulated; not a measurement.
{"formula": "BaAgTeCl", "space_group": "P4/nmm", "property": "spin–orbit splittings at the band edges", "method": {"name": "r²SCAN with spin–orbit coupling", "program": "dft", "known_error": "In our tests on 11 semiconductors with no atom heavier than tellurium, r²SCAN's split-off energies were typically 5% under the measured ones (in Carrier and Wei, arXiv:cond-mat/0403409), while its gaps are usually too narrow, and its spin splittings have had only one test against measurement (Sakano et al., arXiv:1205.3005)."}, "notes": ["The bands, and so the gap, were made self-consistent with spin–orbit coupling, with no atom moved.", "The crystal has an inversion, which with time reversal keeps every level twofold, so no band's spins are split.", "The remaining notes are on the crystal's structure and ground state.", "r²SCAN+rVV10 puts Cu's and Ag's filled d levels too high, so such a compound's gap is typically 0.6 to 1.1 eV too narrow, and can close.", "With spin–orbit coupling a gap in r²SCAN+rVV10 is usually too narrow, so it needn't be nearer the real one than the gap without."], "structure": {"origin_choice": 2, "cell": {"a": 4.784, "c": 9.999}, "sites": [["Ag", "2a", 0.75, 0.25, 0], ["Ba", "2c", 0.25, 0.25, 0.3074], ["Te", "2c", 0.25, 0.25, 0.8342], ["Cl", "2b", 0.75, 0.25, 0.5]], "relaxed_in": "r²SCAN+rVV10", "starting_structure": "a calculated one, made by putting other elements into a structure from the Materials Project or the Crystallography Open Database and relaxing it with the learned potential PET-OMat"}, "values": {"r²SCAN_gap_without_the_coupling_eV": 1.72, "r²SCAN_gap_with_the_coupling_eV": 1.52, "valence_top_at": "Γ", "conduction_bottom_at": "Γ", "valence_split_off_energy_eV": 0.59, "valence_spin_splitting_meV": 0, "valence_spin_splitting_coefficient_α_eV_Å": 0, "conduction_spin_splitting_meV": 0, "conduction_spin_splitting_coefficient_α_eV_Å": 0}, "ground_state": {"method": "r²SCAN+rVV10", "program": "dft", "energy_above_hull_meV_per_atom": 2, "magnetic_order": "none"}, "notes_on_the_results": {"notes": ["Without the coupling, the valence edge at Γ has three levels within 91 meV. With it, the second pair of levels there lies 76 meV lower than the first, and the third 633 meV lower. That fits one threefold level which the crystal field has split, with a split-off energy of 591 meV, though the levels' orbitals weren't examined.", "Without the coupling, the conduction edge isn't a threefold level that lies clear of the other bands, so it gets no split-off energy."]}, "run_times": {"this_property": ["r²SCAN single point, 2 runs (8 atoms): 11 s (75 k-points) and 22 s (192 k-points) on 4 vCPUs (Intel Xeon).", "r²SCAN single point with band energies, 2 runs (8 atoms, 75 k-points): 8 s (bands at 3 k-points) and 23 s (bands at 45 k-points) on 4 vCPUs (Intel Xeon).", "r²SCAN+SOC single point with band energies (8 atoms, 75 k-points, with a search for the band edges over many further k-points): 14 s on 16 vCPUs (Intel Xeon).", "Together these used 8.0 vCPU-minutes."]}}